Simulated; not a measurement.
{"formula": "Ba2PbPuS5", "space_group": "Cmc2_1", "property": "magnetic ground state among collinear orders", "method": {"name": "r²SCAN+rVV10", "program": "dft", "known_error": "On compounds of Ce, Yb and the actinides in our tests, it told rightly whether a magnet has a net moment or is an antiferromagnet in 29 of 41, and gave moments to 30 of 43 that have no magnetic order."}, "notes": ["The moments are spins alone, and a site's is that within a sphere whose radius is about 0.4 of its atom's shortest bond.", "A label such as S1 counts that element's sites, in the structure's order.", "The values with spin–orbit coupling rest on a further run, with no atom moved and the spins started along c. All the others leave it out. A small change in an actinide's spin doesn't show that the coupling matters little.", "A partly filled 5f shell has several states in r²SCAN, and a calculation can end in one that is up to 0.1 eV per atom above the lowest, with another gap and another ranking of the magnetic orders.", "The moments on plutonium are the spins alone, without the orbital moment, which opposes the spin and is usually as large or larger. The real moments on plutonium, and their order, may be quite different, or they may vanish. With five 5f electrons plutonium's real moment is about 1 μB at most, and with six it is zero, so a larger spin here doesn't mean a larger real moment.", "r²SCAN puts the filled 5f levels of plutonium too high and the empty ones too low, which can close a gap.", "r²SCAN+rVV10 can give a metal moments that are too large, or that the real one lacks, and can choose the wrong order."], "caution": "Some of these results are doubtful; see the notes after them.", "values": {"magnetic_order": "antiferromagnetic", "kind_of_order_is_decided_in_this_method": true, "net_moment_μB_per_formula_unit": 0.0, "site_moments_μB": {"Pu": [4.29, -4.29], "S1": [0.08, -0.08], "S2": [0.07, -0.07], "S3": [0.06, -0.06], "S4": [0.06, -0.06]}, "with_spin_orbit": {"sizes_of_spin_moments_μB": {"Pu": 4.07}}, "without_it_on_the_same_k_points": {"sizes_of_spin_moments_μB": {"Pu": 4.29}}, "list_of_orders": [{"order": "spins opposed in none of the Pu–Pu pairs at 4.26 Å, none at 7.06 Å and all at 9.16 Å", "energy_meV_per_magnetic_atom": -5.8}, {"order": "the ground state's order (spins opposed in none of the Pu–Pu pairs at 4.26 Å, all at 7.06 Å and all at 9.16 Å)", "energy_meV_per_magnetic_atom": -5.2}, {"order": "spins opposed in none of the Pu–Pu pairs at 4.26 Å, half at 7.06 Å and all at 9.16 Å", "energy_meV_per_magnetic_atom": -5.0}, {"order": "spins opposed in none of the Pu–Pu pairs at 4.26 Å, all at 7.06 Å and none at 9.16 Å", "energy_meV_per_magnetic_atom": -4.1}, {"order": "parallel spins", "energy_meV_per_magnetic_atom": 0}, {"order": "spins opposed in all of the Pu–Pu pairs at 4.26 Å, half at 7.06 Å and half at 9.16 Å", "energy_meV_per_magnetic_atom": 17.4}]}, "structure": {"cell": {"a": 4.263, "b": 17.851, "c": 13.177}, "sites": [["Ba", "4a", 0, 0.1056, 0], ["Ba", "4a", 0, 0.1379, 0.3837], ["Pb", "4a", 0, 0.4726, 0.227], ["Pu", "4a", 0, 0.2123, 0.6703], ["S", "4a", 0, 0.0692, 0.611], ["S", "4a", 0, 0.2779, 0.0363], ["S", "4a", 0, 0.3142, 0.3041], ["S", "4a", 0, 0.3624, 0.6883], ["S", "4a", 0, 0.4901, 0.9261]], "relaxed_in": "r²SCAN+rVV10", "starting_structure": "a calculated one from the Alexandria database"}, "ground_state": {"method": "r²SCAN+rVV10", "program": "dft", "energy_above_hull_meV_per_atom": 69}, "notes_on_the_results": {"notes": ["By their coarse meshes of k-points, the list's energies can be several meV off.", "The crystal's relaxation moved far from the starting structure.", "Spins are parallel out to 4.26 Å, and opposed in all of the Pu–Pu pairs at 7.05 Å and in none at 8.53 Å. The spins form (010) layers 1.4 to 7.6 Å apart, two up and two down.", "This is the lowest state found from seven collinear starts. The list's distances and energies, per Pu, are from rougher runs with fewer k-points, on the structure relaxed from parallel spins. With the two compared states relaxed and with the full k-points, this state lies 8.2 meV per Pu below parallel spins. The order that is lowest in the list ends 2.8 meV per Pu above this one. The list leaves out further states, from +0.1 up.", "The ground state's bands, in r²SCAN+rVV10, touch or overlap only slightly, and that functional can close a real gap.", "Spin–orbit coupling takes the ground state's density of states at the Fermi level from 0.19 to 0.27 per eV per atom."]}}